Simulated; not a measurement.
{"series": "Ions by the loss of X from Te(NHMe)X, in the gas", "what_changes": "the ligand X", "about": "These values are gathered from the members' own records, and the series may have further members that aren't given here. A pair of members is compared in the methods that have both. The methods disagree on it if two put it in opposite orders, each by more than any stated margin, and it's otherwise too close to tell if one is within that margin. Signs are counted likewise. A percentage is null where the mean size is within the margin. Agreement between methods doesn't show that they're right.", "quantities": [{"quantity": "the threshold at 0 K of dissociative attachment, with the electron on what is lost, in eV", "methods_and_checks": ["A threshold is the least energy that an electron has to bring for the parts at rest, with no barrier or resonance calculated, and a negative one means that the step gives out energy. Single points in PySCF, in a triple-zeta basis with diffuse functions (quadruple zeta for CCSD(T)), on ωB97X-D3(BJ) structures, with a shared spin–orbit shift and, unless the value is vertical, zero-point energy. A member may never have been made. Each ion has the lowest form that any start reached. Other isomers weren't searched for, and may lie lower. Thresholds of attachment aren't checked against measurements."], "members": [{"member": "e⁻ + TeH(NHMe) → Te(NHMe) + H⁻ (X = H)", "ωB97M-V": 1.78, "PBE0-D3(BJ)": 1.88, "r²SCAN-D4": 1.78, "B2GP-PLYP-D3(BJ)": 1.94, "CCSD(T)": 1.86}, {"member": "e⁻ + TeMe(NHMe) → Te(NHMe) + CH3⁻ (X = Me)", "ωB97M-V": 2.07, "PBE0-D3(BJ)": 2.16, "r²SCAN-D4": 2.02, "B2GP-PLYP-D3(BJ)": 2.1, "CCSD(T)": 2.09}, {"member": "e⁻ + TeCl(NHMe) → Te(NHMe) + Cl⁻ (X = Cl)", "ωB97M-V": -0.83, "PBE0-D3(BJ)": -0.74, "r²SCAN-D4": -0.81, "B2GP-PLYP-D3(BJ)": -0.81, "CCSD(T)": -0.76}, {"member": "e⁻ + Te(NHMe)2 → Te(NHMe) + NHMe⁻ (X = NHMe, methylamido)", "ωB97M-V": 1.62, "PBE0-D3(BJ)": 1.67, "r²SCAN-D4": 1.54, "B2GP-PLYP-D3(BJ)": 1.64, "CCSD(T)": 1.66}, {"member": "e⁻ + Te(NHMe)(NEtMe) → Te(NHMe) + NEtMe⁻ (X = NEtMe, ethylmethylamido)", "ωB97M-V": 1.19, "PBE0-D3(BJ)": 1.19, "r²SCAN-D4": 1.02, "B2GP-PLYP-D3(BJ)": 1.22, "CCSD(T)": 1.26}], "agreement": {"margin": 0.05, "all methods": {"on_each_member's_sign": {"agree": 5, "disagree": 0}, "on_each_pair's_order": {"agree": 10, "disagree": 0}}, "PBE0-D3(BJ) against ωB97M-V": {"on_each_member's_sign": {"agree": 5, "disagree": 0}, "on_each_pair's_order": {"agree": 10, "disagree": 0}, "mean_difference": 0.066, "mean_absolute_difference_as_percent_of_the_mean_size": 4.4, "mean_absolute_difference_in_changes_between_members_as_percent_of_their_mean_size": 3.8}, "r²SCAN-D4 against ωB97M-V": {"on_each_member's_sign": {"agree": 5, "disagree": 0}, "on_each_pair's_order": {"agree": 10, "disagree": 0}, "mean_difference": -0.056, "mean_absolute_difference_as_percent_of_the_mean_size": 4.3, "mean_absolute_difference_in_changes_between_members_as_percent_of_their_mean_size": 7.2}, "B2GP-PLYP-D3(BJ) against ωB97M-V": {"on_each_member's_sign": {"agree": 5, "disagree": 0}, "on_each_pair's_order": {"agree": 10, "disagree": 0}, "mean_difference": 0.052, "mean_absolute_difference_as_percent_of_the_mean_size": 3.5, "mean_absolute_difference_in_changes_between_members_as_percent_of_their_mean_size": 4.5}, "CCSD(T) against ωB97M-V": {"on_each_member's_sign": {"agree": 5, "disagree": 0}, "on_each_pair's_order": {"agree": 10, "disagree": 0}, "mean_difference": 0.056, "mean_absolute_difference_as_percent_of_the_mean_size": 3.7, "mean_absolute_difference_in_changes_between_members_as_percent_of_their_mean_size": 2.3}}}, {"quantity": "the threshold at 0 K of dissociative ionisation, in eV", "methods_and_checks": ["A threshold is the least energy that an electron has to bring for the parts at rest, with no barrier or resonance calculated, and a negative one means that the step gives out energy. Single points in PySCF, in a triple-zeta basis with diffuse functions (quadruple zeta for CCSD(T)), on ωB97X-D3(BJ) structures, with a shared spin–orbit shift and, unless the value is vertical, zero-point energy. A member may never have been made. Each ion has the lowest form that any start reached. Other isomers weren't searched for, and may lie lower. The check that follows covers only the members that are marked as within it. On 16 measured thresholds of dissociative ionisation (of halomethanes, three hydrides and three carbonyls), ωB97M-V is off by a mean of 0.25 eV (2.1%), which passes the limit of 3% that was set beforehand, as do its trends."], "members": [{"member": "e⁻ + TeH(NHMe) → Te(NHMe)⁺ + H + 2 e⁻ (X = H)", "note": "The triplet of Te(NHMe)⁺ lies too close to its singlet to be sure of its spin. In ωB97M-V, Te(NHMe)⁺ is a mixture of spins (⟨S²⟩ is 0.38, against 0.00 for a pure singlet), and no energy is corrected for that.", "ωB97M-V": 10.32, "PBE0-D3(BJ)": 10.23, "r²SCAN-D4": 10.19, "B2GP-PLYP-D3(BJ)": 10.16, "CCSD(T)": 10.25}, {"member": "e⁻ + TeMe(NHMe) → Te(NHMe)⁺ + CH3 + 2 e⁻ (X = Me)", "note": "The triplet of Te(NHMe)⁺ lies too close to its singlet to be sure of its spin. In ωB97M-V, Te(NHMe)⁺ is a mixture of spins (⟨S²⟩ is 0.38, against 0.00 for a pure singlet), and no energy is corrected for that.", "ωB97M-V": 9.9, "PBE0-D3(BJ)": 9.85, "r²SCAN-D4": 9.63, "B2GP-PLYP-D3(BJ)": 9.76, "CCSD(T)": 9.81}, {"member": "e⁻ + TeCl(NHMe) → Te(NHMe)⁺ + Cl + 2 e⁻ (X = Cl)", "note": "The triplet of Te(NHMe)⁺ lies too close to its singlet to be sure of its spin. In ωB97M-V, Te(NHMe)⁺ is a mixture of spins (⟨S²⟩ is 0.38, against 0.00 for a pure singlet), and no energy is corrected for that.", "ωB97M-V": 10.54, "PBE0-D3(BJ)": 10.54, "r²SCAN-D4": 10.5, "B2GP-PLYP-D3(BJ)": 10.41, "CCSD(T)": 10.43}, {"member": "e⁻ + Te(NHMe)2 → Te(NHMe)⁺ + NHMe + 2 e⁻ (X = NHMe, methylamido)", "note": "The triplet of Te(NHMe)⁺ lies too close to its singlet to be sure of its spin. In ωB97M-V, Te(NHMe)⁺ is a mixture of spins (⟨S²⟩ is 0.38, against 0.00 for a pure singlet), and no energy is corrected for that.", "ωB97M-V": 9.78, "PBE0-D3(BJ)": 9.7, "r²SCAN-D4": 9.53, "B2GP-PLYP-D3(BJ)": 9.72, "CCSD(T)": 9.76}, {"member": "e⁻ + Te(NHMe)(NEtMe) → Te(NHMe)⁺ + NEtMe + 2 e⁻ (X = NEtMe, ethylmethylamido)", "note": "The triplet of Te(NHMe)⁺ lies too close to its singlet to be sure of its spin. In ωB97M-V, Te(NHMe)⁺ is a mixture of spins (⟨S²⟩ is 0.38, against 0.00 for a pure singlet), and no energy is corrected for that.", "ωB97M-V": 9.53, "PBE0-D3(BJ)": 9.44, "r²SCAN-D4": 9.25, "B2GP-PLYP-D3(BJ)": 9.5, "CCSD(T)": 9.55}], "agreement": {"margin": 0.05, "all methods": {"on_each_member's_sign": {"agree": 5, "disagree": 0}, "on_each_pair's_order": {"agree": 9, "disagree": 0, "too_close_to_tell": 1}}, "PBE0-D3(BJ) against ωB97M-V": {"on_each_member's_sign": {"agree": 5, "disagree": 0}, "on_each_pair's_order": {"agree": 10, "disagree": 0}, "mean_difference": -0.062, "mean_absolute_difference_as_percent_of_the_mean_size": 0.6, "mean_absolute_difference_in_changes_between_members_as_percent_of_their_mean_size": 8.6}, "r²SCAN-D4 against ωB97M-V": {"on_each_member's_sign": {"agree": 5, "disagree": 0}, "on_each_pair's_order": {"agree": 10, "disagree": 0}, "mean_difference": -0.194, "mean_absolute_difference_as_percent_of_the_mean_size": 1.9, "mean_absolute_difference_in_changes_between_members_as_percent_of_their_mean_size": 24.2}, "B2GP-PLYP-D3(BJ) against ωB97M-V": {"on_each_member's_sign": {"agree": 5, "disagree": 0}, "on_each_pair's_order": {"agree": 9, "disagree": 0, "too_close_to_tell": 1}, "mean_difference": -0.104, "mean_absolute_difference_as_percent_of_the_mean_size": 1.0, "mean_absolute_difference_in_changes_between_members_as_percent_of_their_mean_size": 13.3}, "CCSD(T) against ωB97M-V": {"on_each_member's_sign": {"agree": 5, "disagree": 0}, "on_each_pair's_order": {"agree": 9, "disagree": 0, "too_close_to_tell": 1}, "mean_difference": -0.054, "mean_absolute_difference_as_percent_of_the_mean_size": 0.6, "mean_absolute_difference_in_changes_between_members_as_percent_of_their_mean_size": 12.9}}}, {"quantity": "the threshold at 0 K of dissociative attachment, with the electron on what remains, in eV", "methods_and_checks": ["A threshold is the least energy that an electron has to bring for the parts at rest, with no barrier or resonance calculated, and a negative one means that the step gives out energy. Single points in PySCF, in a triple-zeta basis with diffuse functions (quadruple zeta for CCSD(T)), on ωB97X-D3(BJ) structures, with a shared spin–orbit shift and, unless the value is vertical, zero-point energy. A member may never have been made. Each ion has the lowest form that any start reached. Other isomers weren't searched for, and may lie lower. Thresholds of attachment aren't checked against measurements."], "members": [{"member": "e⁻ + TeH(NHMe) → Te(NHMe)⁻ + H (X = H)", "ωB97M-V": 0.99, "PBE0-D3(BJ)": 0.97, "r²SCAN-D4": 0.97, "B2GP-PLYP-D3(BJ)": 0.95, "CCSD(T)": 0.96}, {"member": "e⁻ + TeMe(NHMe) → Te(NHMe)⁻ + CH3 (X = Me)", "ωB97M-V": 0.58, "PBE0-D3(BJ)": 0.59, "r²SCAN-D4": 0.41, "B2GP-PLYP-D3(BJ)": 0.55, "CCSD(T)": 0.52}, {"member": "e⁻ + TeCl(NHMe) → Te(NHMe)⁻ + Cl (X = Cl)", "ωB97M-V": 1.21, "PBE0-D3(BJ)": 1.28, "r²SCAN-D4": 1.28, "B2GP-PLYP-D3(BJ)": 1.2, "CCSD(T)": 1.14}, {"member": "e⁻ + Te(NHMe)2 → Te(NHMe)⁻ + NHMe (X = NHMe, methylamido)", "ωB97M-V": 0.45, "PBE0-D3(BJ)": 0.45, "r²SCAN-D4": 0.31, "B2GP-PLYP-D3(BJ)": 0.5, "CCSD(T)": 0.48}, {"member": "e⁻ + Te(NHMe)(NEtMe) → Te(NHMe)⁻ + NEtMe (X = NEtMe, ethylmethylamido)", "ωB97M-V": 0.2, "PBE0-D3(BJ)": 0.19, "r²SCAN-D4": 0.03, "B2GP-PLYP-D3(BJ)": 0.29, "CCSD(T)": 0.27}], "agreement": {"margin": 0.05, "all methods": {"on_each_member's_sign": {"agree": 4, "disagree": 0, "too_close_to_tell": 1}, "on_each_pair's_order": {"agree": 9, "disagree": 0, "too_close_to_tell": 1}}, "PBE0-D3(BJ) against ωB97M-V": {"on_each_member's_sign": {"agree": 5, "disagree": 0}, "on_each_pair's_order": {"agree": 10, "disagree": 0}, "mean_difference": 0.01, "mean_absolute_difference_as_percent_of_the_mean_size": 3.2, "mean_absolute_difference_in_changes_between_members_as_percent_of_their_mean_size": 7.8}, "r²SCAN-D4 against ωB97M-V": {"on_each_member's_sign": {"agree": 4, "disagree": 0, "too_close_to_tell": 1}, "on_each_pair's_order": {"agree": 10, "disagree": 0}, "mean_difference": -0.086, "mean_absolute_difference_as_percent_of_the_mean_size": 16.6, "mean_absolute_difference_in_changes_between_members_as_percent_of_their_mean_size": 24.6}, "B2GP-PLYP-D3(BJ) against ωB97M-V": {"on_each_member's_sign": {"agree": 5, "disagree": 0}, "on_each_pair's_order": {"agree": 9, "disagree": 0, "too_close_to_tell": 1}, "mean_difference": 0.012, "mean_absolute_difference_as_percent_of_the_mean_size": 6.4, "mean_absolute_difference_in_changes_between_members_as_percent_of_their_mean_size": 13.3}, "CCSD(T) against ωB97M-V": {"on_each_member's_sign": {"agree": 5, "disagree": 0}, "on_each_pair's_order": {"agree": 9, "disagree": 0, "too_close_to_tell": 1}, "mean_difference": -0.012, "mean_absolute_difference_as_percent_of_the_mean_size": 7.6, "mean_absolute_difference_in_changes_between_members_as_percent_of_their_mean_size": 14.5}}}]}